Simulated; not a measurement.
{"formula": "SnTaO3", "space_group": "C2", "property": "lattice thermal conductivity", "of": {"temperature_K": 600}, "method": {"name": "the phonons' Boltzmann equation with three-phonon, four-phonon and isotope scattering but none by electrons, and wave-like tunnelling between branches, on forces from r²SCAN", "program": "The DFT code, phono3py 4.13 and FourPhonon 1.3, with our own scripts for the force constants", "known_error": "In our test of r²SCAN near 300 K on 7 crystals with such strongly damped phonons, it was typically a factor of 1.4 from the measured value, and mostly too low. None of those was a metal or a magnet, or held hydrogen."}, "notes": ["The crystal is taken as perfectly ordered, and any mixing of its elements on one kind of site, as in a solid solution, would usually lower the conductivity, and greatly if their masses differ widely.", "The conductivity is a mean over directions, for the perfect lattice as it is at 0 K, whether or not that survives to this temperature.", "The force constants were fitted to the forces in 142 randomly displaced supercells, without the long-range forces of Born charges, which need a gap.", "In r²SCAN the crystal has no gap, or one of under 0.1 eV. Heat that electrons carry, which is most of a good metal's, is left out, and so is their scattering of phonons. In our test, InAs, InSb and black phosphorus, whose calculated gaps are under 0.1 eV, came within 13% of their measured conductivities. Cu, TiC and θ-TaN came within 15% of the lattice's part in published calculations that have that scattering, but W was 4 times as high. Al was about 2 to 3.5 times as high as published even without it. TiN, HfN, TaC and NbC, which were checked for their high values, were 4 to 9 times as high as published lattice parts.", "The strongest bonds set the cubic forces' share, which says little of a loosely held atom.", "The carriers' medians are weighted by the heat that each mode carries, and that of the free path needn't be the product of the other two. These medians follow whichever modes still carry the heat, so more scattering can raise them.", "Branches are counted from the lowest at each wavevector.", "The phonons' mesh has 1,078 wavevectors, and a listed mode's share of the heat is that of all its equivalent wavevectors together. The modes nearest Γ also stand for the longer waves that the mesh misses, so their shares, and those of the lowest frequencies, depend on the mesh. The four-phonon rates are sampled at random, so the lifetime and share of a mode that is scattered mostly that way can be far off.", "Tunnelling between branches is in the conductivity, and is left out of the shares of the heat and of the medians.", "The grains' walls are taken to scatter every phonon. The values by axis within one grain have the bulk crystal's tunnelling.", "An element's sites are numbered in the order in which the structure lists them.", "The heat capacity and the diffusivity too are the vibrations' alone.", "The supercells' electrons are smeared by 0.2 eV, which weakens any anomaly that comes from the Fermi surface.", "Wavevectors q are in the reciprocal axes of the conventional cell.", "The values leave out spin–orbit coupling."], "caution": "Some of these results are doubtful; see the notes after them.", "structure": {"cell": {"a": 5.303, "b": 9.185, "c": 7.049, "beta": 103.35}, "sites": [["Sn", "2a", 0, 0, 0], ["Sn", "2a", 0, 0.3326, 0], ["Ta", "2b", 0, 0.1632, 0.5], ["Ta", "2b", 0, 0.5016, 0.5], ["O", "4c", 0.0486, 0.3298, 0.3336], ["O", "4c", 0.1436, 0.0267, 0.3299], ["O", "4c", 0.1517, 0.6284, 0.3395]], "relaxed_in": "r²SCAN", "starting_structure": "a calculated one from the Alexandria database"}, "values": {"conductivity_W_per_m_K": 1.7, "conductivity_by_axis_W_per_m_K": {"a": 2.0, "b": 2.0, "c": 1.3}, "principal_conductivities_W_per_m_K": [1.2, 2.0, 2.0], "isotopically_pure_conductivity_W_per_m_K": 1.7, "conductivity_in_100_nm_grains_W_per_m_K": 1.5, "conductivity_by_axis_within_one_100_nm_grain_W_per_m_K": {"a": 1.8, "b": 1.7, "c": 1.1}, "frequency_below_which_heat_is_carried_in_100_nm_grains_cm-1": {"50%": 52, "90%": 244}, "percent_of_heat_by_the_lowest_three_branches_in_100_nm_grains": 58, "lattice_thermal_diffusivity_mm2_per_s": 0.75, "isochoric_heat_capacity_MJ_per_m3_K": 2.31, "heat_carriers": {"median_free_path_nm": 8.2, "median_speed_km_per_s": 2.1, "median_lifetime_ps": 3.8, "percent_of_heat_capacity_that_carries_half_the_heat": 1.5}, "frequency_below_which_heat_is_carried_cm-1": {"50%": 46, "90%": 214}, "percent_of_heat_by_frequency_cm-1": {"0 to 50": 54, "50 to 100": 26, "100 to 150": 6, "150 to 200": 3, "200 to 250": 4, "250 to 300": 2, "300 to 350": 1, "over 350": 5}, "percent_of_heat_by_branch": {"1": 21, "2": 26, "3": 17, "4": 11, "5": 4, "6": 3, "7 to 30": 19}, "modes_that_carry_the_most_heat": [{"branch": 1, "at": "q = (1/11, 0, 0)", "equivalent_wavevectors": 2, "frequency_cm-1": 6, "speed_km_per_s": 4.4, "lifetime_ps": 24, "percent_of_heat": 2.8}, {"branch": 3, "at": "q = (0, 1/7, 0)", "equivalent_wavevectors": 2, "frequency_cm-1": 22, "speed_km_per_s": 4.2, "lifetime_ps": 29, "percent_of_heat": 2.6}, {"branch": 3, "at": "q = (1/11, 0, 0)", "equivalent_wavevectors": 2, "frequency_cm-1": 26, "speed_km_per_s": 4.1, "lifetime_ps": 20, "percent_of_heat": 2.0}, {"branch": 1, "at": "q = (0, 1/7, 0)", "equivalent_wavevectors": 2, "frequency_cm-1": 7, "speed_km_per_s": 2.2, "lifetime_ps": 80, "percent_of_heat": 2.0}, {"branch": 3, "at": "q = (1/11, 1/7, 0)", "equivalent_wavevectors": 4, "frequency_cm-1": 33, "speed_km_per_s": 3.8, "lifetime_ps": 13, "percent_of_heat": 1.9}, {"branch": 2, "at": "q = (0, 1/7, 1/7)", "equivalent_wavevectors": 4, "frequency_cm-1": 23, "speed_km_per_s": 3.6, "lifetime_ps": 11, "percent_of_heat": 1.6}, {"branch": 1, "at": "q = (1/11, 1/7, 0)", "equivalent_wavevectors": 4, "frequency_cm-1": 11, "speed_km_per_s": 2.8, "lifetime_ps": 20, "percent_of_heat": 1.6}, {"branch": 2, "at": "q = (1/11, 1/7, 0)", "equivalent_wavevectors": 4, "frequency_cm-1": 17, "speed_km_per_s": 2.1, "lifetime_ps": 33, "percent_of_heat": 1.5}], "heat_capacity_weighted_anharmonic_linewidth_percent_of_frequency": 7.1, "cubic_forces_at_classical_thermal_displacements_percent_of_harmonic": 21, "four_phonon_percent_of_heat_carrying_phonons_scattering": 21, "tunnelling_percent_of_conductivity": 22}, "ground_state": {"method": "r²SCAN", "program": "dft", "energy_above_hull_meV_per_atom": 108, "magnetic_order": "none"}, "notes_on_the_results": {"notes": ["The direction of the lowest principal value lies 1° from the normal to a and b.", "The conductivity would be 26% higher without four-phonon scattering, and 1% lower in the relaxation-time approximation.", "Our own correction for the longest sound waves, which phono3py's mesh samples poorly, gives 8% of the conductivity.", "Tunnelling isn't calculated again for the mean values without four-phonon scattering, with one isotope of each element and in grains, but is held at 0.39 W/(m K).", "By the fitted force constants, the lowest optical mode at Γ is 37 cm⁻¹, moving the atoms mostly along a, with 59% of its kinetic energy on Sn (30% on Sn2 and 29% on Sn1) and 35% on Ta (18% on Ta1 and 17% on Ta2); and the lowest mode of the waves that double the cell, at q = (0, 0, 1/2), is 28 cm⁻¹, with 71% of its kinetic energy on Sn (38% on Sn2 and 33% on Sn1) and 23% on Ta (12% on Ta2 and 11% on Ta1). Under 40 cm⁻¹ the fit can be off by tens of cm⁻¹, and can hide a weak instability.", "At 600 K its phonons are strongly damped. Heat then also shifts their frequencies, which is left out, and can change the value by a third or more.", "A separate calculation of its harmonic spectrum, by frozen waves, found no imaginary mode at its own wavevectors.", "The remaining notes are on the crystal's structure and ground state.", "The ground state's bands, in r²SCAN, touch or overlap only slightly, and that functional can close a real gap."]}, "run_times": {"this_property": ["Drawing of randomly displaced supercells: 2 s on 4 vCPUs (AMD EPYC).", "r²SCAN single point, 80 runs: from 22 s (30 atoms, 36 k-points) to 4.8 min (40 atoms, 40 k-points) on 4 vCPUs, summing to 1.7 h.", "r²SCAN single point, 13 runs: from 3 s (50 atoms, 24 k-points) to 5 s (50 atoms, 60 k-points) on one H100 GPU, summing to 45 s.", "r²SCAN single point, 53 runs: from 9 s (30 atoms, 36 k-points) to 32 s (50 atoms, 40 k-points) on 16 vCPUs, summing to 16 min.", "phono3py and FourPhonon, phonon Boltzmann transport with three-phonon scattering and randomly sampled four-phonon processes, after a fit of force constants to given forces (10 atoms, 1,078 three-phonon q-points): 6.6 min on 16 vCPUs (AMD EPYC).", "Together these used 13 vCPU-hours and 45 s of an H100."]}}